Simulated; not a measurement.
{"material": "amorphous SiO₂/largely crystalline HfO₂ with an oxide layer of 50% Ba and 50% Sr", "family": "dipole layers between amorphous silica and largely crystalline hafnia", "design": {"dopant": "Ba", "codopant": "Sr", "share": 50}, "added_cations_1e14_per_cm2": {"Ba": 3.63, "Sr": 3.63}, "method": "Learned potentials made this structure. NEP89 quenched the two films, and PET-MAD relaxed them, and then, with every mass set to 25 u, melted the middle of the stack at 5000 K, held it at 3200 K for 4.5 ps, cooled it to 1400 K in 9 ps and then to 100 K, and relaxed it. r²SCAN at 500 eV (PAW, Γ point, dipole correction) then relaxed it for up to 12 steps, towards 0.12 eV/Å. Atoms tagged 0 stayed where the potentials put them, and those tagged 2 moved as one body. The undoped stacks' and crystalline oxides' values were calculated beforehand in the DFT code, with the same PAW files. A threshold shift is the vacuum step of a blank, which is the same stack with a layer of HfO₂, less this stack's.", "check_against_measurements": "This method missed its check: for six elements, differences between mean shifts were 0.32 V off, where 0.25 was allowed and predicting no change gives 0.44. That supports a large change's direction, and not its size. The other quantities are unchecked. No measured shift was compared for Ba. Measured with Sr alone, in other stacks: the most negative of five caps of unknown dose (Kirsch et al., Applied Physics Letters, 2008), whose shifts were 0.25 to 0.6 V in size (Sivasubramani et al., VLSI Symposium 2007).", "limits": "There is no silicon channel, gate metal or fixed charge, and the layer was put at the interface by hand. The potentials have no explicit long-range electrostatics. PET-MAD's energies favour large dipoles more than r²SCAN's do, so it probably exaggerates differences between layers. The slab's free faces can set its gap. The melt's height is fixed by an assumed volume for each oxide, which the added thickness mostly repeats.", "note": "This is one small glass. Its step scatters from glass to glass by 0.6 to 1.2 V, depending on the layer, so only the mean of many is a prediction. A state's shares are as the DFT code divides it among the atoms, and another division would give other shares.", "zero_of_the_shifts": "The blank only adds HfO₂ to HfO₂, which should shift nothing, yet its vacuum step lies 0.26 ± 0.05 V from that of the stack with no layer, for an unknown cause. So the zero of these shifts is unsure by about that much, and those from the blank were mostly more negative than the measured ones.", "threshold_shift_of_all_cells_V": {"mean": -1.174, "standard_error": 0.09, "cells": 127, "mean_from_the_stack_with_no_layer": -0.912}, "r2SCAN": {"vacuum_step_hafnia_less_silica_eV": 0.244, "slab_gap_eV": 3.18, "highest_filled_state_shares": {"O": 0.94, "Si": 0.0, "Hf": 0.05, "Ba": 0.0, "Sr": 0.01}, "lowest_empty_state_shares": {"O": 0.65, "Si": 0.2, "Hf": 0.01, "Ba": 0.02, "Sr": 0.12}, "threshold_shift_V": -1.829, "largest_force_left_eV_per_angstrom": 0.08, "dopants": {"Ba": {"effective_coordination_number": 5.95, "oxygen_bond_angstrom": 2.754, "share_of_its_oxygens_on_Si": 0.71, "share_of_its_oxygens_on_Hf": 0.38}, "Sr": {"effective_coordination_number": 5.13, "oxygen_bond_angstrom": 2.452, "share_of_its_oxygens_on_Si": 0.71, "share_of_its_oxygens_on_Hf": 0.33}}, "Si_O_Si_bridges": 40, "oxygens_on_one_Si": 16, "O_O_bonds": 0}, "structure_from_the_learned_potentials": {"cell_angstrom": [10.5, 10.5, 29.0], "elements": "O O Si O O O O Si O O O Si O O O Si O Si Si O O O O O O O Si O Si Si O O O Si O O Si O Si O Si O O O O Si O O Si O Si O O O O Si O O Si O O Si Si O O Si Si O Si Si O O O Hf O Hf O Hf Hf Hf Hf Hf O O O O O Hf O O O O O O O Hf O Hf O Hf O Hf O O Hf O Hf O Hf O O O Hf O O O O Hf O O O O O Hf O Hf Hf O O O Hf O Hf O O O O Hf O Hf O O O O Ba O O Ba Sr Sr Ba O Sr Sr Ba O O O O O", "tags": "0111011001111001111101001101100101010000011001100000110001111011000011011112221212222212111212112221222111221211112221221212112112111111222221211111111111111111", "positions_angstrom": [[8.967, 6.445, 8.086], [9.455, 8.869, 14.658], [2.443, 10.018, 11.386], [5.016, 6.587, 9.742], [9.405, 0.626, 7.972], [0.967, 6.34, 12.984], [9.364, 4.884, 10.26], [9.169, 3.607, 6.218], [5.308, 5.463, 5.259], [9.157, 9.32, 18.588], [7.212, 9.081, 12.392], [6.469, 8.366, 11.18], [5.536, 7.27, 12.023], [7.286, 8.563, 7.85], [1.901, 3.538, 7.499], [10.375, 1.096, 11.73], [7.174, 0.426, 9.164], [2.041, 4.218, 8.944], [8.63, 1.033, 9.353], [2.736, 9.72, 9.724], [4.008, 9.13, 7.339], [3.63, 4.675, 8.991], [6.119, 5.39, 7.691], [0.86, 5.498, 8.76], [5.526, 9.382, 10.342], [8.578, 0.668, 15.317], [3.455, 10.267, 8.335], [0.198, 8.099, 16.728], [2.215, 7.256, 12.611], [6.698, 5.622, 6.14], [3.082, 10.198, 5.177], [9.505, 0.396, 10.57], [2.336, 0.606, 7.511], [9.876, 10.434, 14.664], [7.866, 4.524, 5.792], [8.38, 2.562, 9.878], [9.377, 0.523, 6.346], [7.292, 7.122, 5.784], [1.704, 3.716, 5.897], [3.676, 7.601, 5.044], [1.979, 0.696, 5.916], [1.438, 0.81, 11.413], [4.689, 4.747, 11.956], [3.804, 6.419, 7.223], [4.608, 0.813, 8.857], [8.624, 2.03, 16.207], [5.719, 1.534, 11.158], [8.884, 2.026, 5.893], [8.414, 7.812, 8.761], [9.402, 3.874, 7.803], [4.685, 5.792, 8.414], [0.396, 0.261, 5.768], [1.752, 3.355, 10.195], [2.443, 4.479, 18.123], [2.661, 4.949, 5.334], [9.754, 5.168, 8.708], [0.123, 4.007, 5.535], [10.087, 2.69, 11.838], [9.353, 7.699, 15.874], [2.989, 6.674, 11.258], [7.56, 7.588, 10.194], [7.172, 8.71, 6.216], [8.831, 3.552, 11.088], [3.642, 10.408, 12.304], [8.358, 9.813, 5.847], [4.127, 9.036, 5.722], [3.829, 6.07, 5.641], [2.122, 2.226, 5.34], [4.559, 6.179, 11.293], [5.782, 0.479, 10.002], [5.762, 9.239, 5.55], [9.79, 8.474, 9.238], [8.865, 1.658, 17.815], [5.565, 0.518, 19.896], [3.927, 1.468, 16.026], [3.849, 9.435, 22.422], [0.347, 5.554, 23.902], [2.096, 1.599, 23.525], [3.936, 8.673, 18.407], [7.344, 4.191, 22.432], [5.661, 5.549, 19.788], [2.097, 6.851, 23.53], [9.087, 5.601, 21.95], [7.349, 7.999, 23.956], [9.085, 0.351, 21.939], [0.347, 7.997, 23.952], [3.897, 9.637, 20.248], [0.346, 4.188, 22.427], [0.268, 7.086, 20.43], [2.487, 7.324, 18.786], [7.256, 4.353, 20.308], [5.6, 8.321, 22.141], [3.922, 4.279, 15.782], [2.096, 5.6, 21.946], [7.596, 6.842, 19.652], [0.507, 8.237, 18.775], [7.344, 2.746, 23.954], [7.346, 9.437, 22.422], [9.093, 3.075, 22.138], [9.289, 5.691, 19.809], [9.096, 8.321, 22.138], [0.346, 9.436, 22.423], [7.341, 0.304, 23.896], [0.352, 4.362, 20.329], [2.439, 0.29, 16.464], [7.294, 9.643, 20.306], [9.092, 1.6, 23.524], [5.595, 3.074, 22.14], [2.024, 0.781, 19.764], [5.598, 5.603, 21.948], [3.991, 1.674, 19.473], [5.715, 9.833, 18.232], [7.332, 3.171, 18.438], [3.838, 4.922, 20.333], [3.848, 0.301, 23.895], [2.098, 3.072, 22.135], [0.347, 2.744, 23.947], [9.148, 0.47, 19.766], [5.594, 0.352, 21.936], [3.847, 7.996, 23.952], [7.941, 7.9, 16.693], [2.097, 8.321, 22.138], [5.496, 4.05, 18.306], [5.598, 6.85, 23.535], [7.262, 1.645, 19.775], [3.777, 3.163, 17.362], [5.594, 1.597, 23.525], [2.009, 9.831, 18.317], [2.09, 1.794, 17.773], [0.338, 0.304, 23.895], [7.272, 8.435, 18.52], [0.264, 1.687, 19.778], [1.901, 5.609, 19.777], [9.972, 0.31, 13.078], [3.566, 9.041, 16.454], [0.436, 9.758, 20.311], [7.343, 5.554, 23.912], [9.095, 6.852, 23.534], [3.843, 2.744, 23.954], [3.847, 4.188, 22.429], [2.094, 0.349, 21.942], [8.705, 4.486, 18.255], [3.846, 5.554, 23.904], [5.317, 7.21, 18.616], [9.445, 7.985, 12.163], [9.421, 6.311, 15.088], [1.59, 8.658, 11.796], [2.216, 6.404, 15.999], [10.066, 4.463, 13.82], [0.286, 3.384, 17.892], [5.991, 4.232, 14.236], [0.223, 6.083, 18.32], [3.64, 2.582, 11.407], [1.484, 7.744, 9.22], [5.158, 9.41, 14.096], [3.191, 7.601, 13.809], [7.167, 2.774, 16.339], [0.806, 0.273, 15.319], [9.787, 2.976, 15.65], [8.036, 4.082, 12.361]]}, "structure_after_r2SCAN": {"cell_angstrom": [10.5, 10.5, 29.0], "elements": "O O Si O O O O Si O O O Si O O O Si O Si Si O O O O O O O Si O Si Si O O O Si O O Si O Si O Si O O O O Si O O Si O Si O O O O Si O O Si O O Si Si O O Si Si O Si Si O O O Hf O Hf O Hf Hf Hf Hf Hf O O O O O Hf O O O O O O O Hf O Hf O Hf O Hf O O Hf O Hf O Hf O O O Hf O O O O Hf O O O O O Hf O Hf Hf O O O Hf O Hf O O O O Hf O Hf O O O O Ba O O Ba Sr Sr Ba O Sr Sr Ba O O O O O", "tags": "0111011001111001111101001101100101010000011001100000110001111011000011011112221212222212111212112221222111221211112221221212112112111111222221211111111111111111", "positions_angstrom": [[8.967, 6.445, 8.086], [9.24, 9.134, 14.522], [2.424, 10.153, 11.317], [4.998, 6.63, 9.712], [9.405, 0.626, 7.972], [1.098, 6.559, 13.109], [9.343, 4.903, 10.244], [9.169, 3.607, 6.218], [5.308, 5.463, 5.259], [9.126, 9.593, 18.276], [7.23, 9.206, 12.306], [6.49, 8.405, 11.157], [5.614, 7.29, 12.005], [7.286, 8.563, 7.85], [1.901, 3.538, 7.499], [10.36, 1.181, 11.604], [7.14, 0.418, 9.086], [2.048, 4.225, 8.948], [8.572, 1.062, 9.308], [2.742, 9.722, 9.702], [4.008, 9.13, 7.339], [3.646, 4.666, 8.97], [6.119, 5.39, 7.691], [0.86, 5.498, 8.76], [5.507, 9.374, 10.308], [8.497, 1.006, 15.034], [3.455, 10.267, 8.335], [0.03, 8.146, 16.418], [2.318, 7.46, 12.615], [6.698, 5.622, 6.14], [3.082, 10.198, 5.177], [9.432, 0.437, 10.524], [2.336, 0.606, 7.511], [9.783, 10.649, 14.532], [7.866, 4.524, 5.792], [8.288, 2.598, 9.804], [9.377, 0.523, 6.346], [7.292, 7.122, 5.784], [1.704, 3.716, 5.897], [3.676, 7.601, 5.044], [1.979, 0.696, 5.916], [1.398, 0.908, 11.202], [4.702, 4.834, 11.929], [3.804, 6.419, 7.223], [4.608, 0.813, 8.857], [8.594, 2.348, 15.951], [5.782, 1.513, 11.143], [8.884, 2.026, 5.893], [8.414, 7.812, 8.761], [9.402, 3.874, 7.803], [4.685, 5.792, 8.414], [0.396, 0.261, 5.768], [1.779, 3.439, 10.249], [2.452, 4.737, 17.867], [2.661, 4.949, 5.334], [9.754, 5.168, 8.708], [0.123, 4.007, 5.535], [10.011, 2.752, 11.744], [9.144, 7.864, 15.6], [3.017, 6.799, 11.255], [7.571, 7.604, 10.184], [7.172, 8.71, 6.216], [8.732, 3.577, 11.031], [3.599, 10.63, 12.223], [8.358, 9.813, 5.847], [4.127, 9.036, 5.722], [3.829, 6.07, 5.641], [2.122, 2.226, 5.34], [4.576, 6.262, 11.278], [5.783, 0.468, 9.982], [5.762, 9.239, 5.55], [9.799, 8.48, 9.21], [8.849, 1.947, 17.542], [5.56, 0.83, 19.622], [3.899, 1.739, 15.736], [3.836, 9.757, 22.144], [0.334, 5.876, 23.624], [2.083, 1.92, 23.248], [3.91, 8.978, 18.162], [7.331, 4.513, 22.154], [5.65, 5.842, 19.522], [2.084, 7.172, 23.252], [9.074, 5.923, 21.673], [7.336, 8.32, 23.679], [9.072, 0.672, 21.661], [0.334, 8.318, 23.675], [3.856, 9.975, 19.973], [0.333, 4.51, 22.15], [0.219, 7.395, 20.116], [2.464, 7.611, 18.508], [7.258, 4.647, 20.028], [5.586, 8.642, 21.864], [3.976, 4.581, 15.576], [2.082, 5.922, 21.669], [7.568, 7.122, 19.408], [0.465, 8.483, 18.445], [7.331, 3.068, 23.677], [7.333, 9.759, 22.144], [9.08, 3.396, 21.861], [9.271, 5.97, 19.543], [9.083, 8.642, 21.86], [0.332, 9.758, 22.146], [7.328, 0.626, 23.619], [0.34, 4.658, 20.064], [2.416, 0.568, 16.217], [7.292, 9.945, 20.032], [9.079, 1.922, 23.247], [5.582, 3.396, 21.863], [1.996, 1.048, 19.496], [5.585, 5.924, 21.671], [4.022, 1.994, 19.152], [5.694, 10.12, 17.972], [7.327, 3.482, 18.192], [3.83, 5.214, 20.06], [3.835, 0.623, 23.617], [2.085, 3.393, 21.858], [0.334, 3.066, 23.67], [9.136, 0.743, 19.482], [5.581, 0.673, 21.659], [3.834, 8.317, 23.675], [7.781, 8.065, 16.479], [2.084, 8.643, 21.86], [5.501, 4.363, 18.034], [5.585, 7.172, 23.257], [7.255, 1.938, 19.502], [3.795, 3.422, 17.118], [5.581, 1.918, 23.247], [1.972, 10.096, 18.036], [2.091, 2.062, 17.525], [0.325, 0.625, 23.617], [7.224, 8.714, 18.303], [0.247, 1.967, 19.504], [1.895, 5.896, 19.505], [10.052, 0.383, 12.95], [3.568, 9.346, 16.212], [0.417, 10.042, 20.011], [7.33, 5.876, 23.635], [9.082, 7.173, 23.256], [3.83, 3.065, 23.677], [3.834, 4.509, 22.151], [2.08, 0.67, 21.664], [8.706, 4.78, 17.964], [3.833, 5.875, 23.626], [5.277, 7.508, 18.379], [9.473, 8.12, 12.153], [8.991, 6.587, 14.622], [1.619, 8.794, 11.793], [2.317, 6.63, 15.837], [10.046, 4.705, 13.601], [0.29, 3.652, 17.659], [6.181, 4.914, 14.225], [0.249, 6.309, 18.058], [3.752, 2.673, 11.425], [1.493, 7.74, 9.265], [5.264, 9.858, 14.023], [3.381, 7.854, 13.71], [7.154, 3.109, 16.085], [0.681, 0.45, 15.25], [9.792, 3.262, 15.41], [7.942, 4.152, 12.276]]}, "run_times": ["melt and quench of 2 cells with the learned potential PET-MAD, 64 runs (160 atoms): 2,020 to 5,320 s each on 4 vCPUs (AMD EPYC, Intel Xeon).", "r²SCAN relaxation, 127 runs (160 atoms): 115 to 1,219 s each on 16 vCPUs (AMD EPYC, Intel Xeon).", "HSE06 single point, 4 runs (160 atoms): 393 to 486 s each on 16 vCPUs (AMD EPYC)."]}